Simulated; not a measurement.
{"step": "SiH2I2* → SiHI2* + H*", "face": "CoSi₂(111)", "about": "Part of a network of reactions for the thermal atomic layer deposition of CoSi2 on itself. The slab was cut from the crystal at rev-vdW-DF2's lattice (a = 5.349 Å), and is 10.7 Å thick, with its lowest 50% of atoms held and Si outermost. In rev-vdW-DF2 it had the lowest surface energy of 18 endings of 9 low-index faces that aren't polar, each in its smallest cell, at chemical potentials midway between those of the film's equilibria with its two neighbouring solids. In rev-vdW-DF2's tests of this slab with Cl, CO and an adatom, a finer k-mesh than the energies' moved an energy of adsorption by up to 0.02 eV (1.6%), a wider cell (where the site was the same) by 0.01 eV (1.2%), and more held layers by 0.09 eV (7.5%), where the percentages are of those energies' mean size.", "method": "Plane-wave PAW DFT in our DFT code. rev-vdW-DF2 made the structures and vibrations, from starts that learned potentials proposed, and r²SCAN+rVV10, optB88-vdW and RPBE are single points on those structures. optB88-vdW is close kin to rev-vdW-DF2, so their agreement shows little, and RPBE has no dispersion, so it binds large fragments too weakly. A star marks what is adsorbed. Each fragment is alone in its cell on a clean face, where a film that grows is crowded and rough. Energies are electronic, with no zero-point energy unless they say so. The slab is Co36Si72, with its lowest 54 atoms held, in a cell of 1.12 nm² by 30 Å, with a dipole correction. Its k-mesh is 2×2 shifted for structures and 3×3 shifted for energies, which are extrapolated from a Gaussian smearing of 0.2 eV. Each energy had a search for lower electronic states. rev-vdW-DF2's also tested for a magnet, and the other methods have spin only where it found one. Wavenumbers are with the slab held still, so by the reduced mass the stretch of a bond to one of its atoms is too low, by up to about half where that atom is much the lighter. Reactants and products are each at their lowest found, and apart, from runs that aren't among those timed here. For a metal complex that any cycle doses, a whole silane, H2, O2, O3 and N2O, that is only among the forms in which it lands from the gas. Free molecules and solids were relaxed in rev-vdW-DF2 too, in cells and meshes of their own, and each method has one cutoff for them and the slab. Atoms count as bonded within 1.22 times the sum of their covalent radii plus 0.1 Å, and hollows of different stacking aren't told apart.", "search": "The learned potential PET-MAD began 18 scans and 40 guesses with the bonds half made, and refined the lowest, which it also tried at 24 other places. Another learned potential climbed from 32 copies of the lowest tops. DFT tried 4 of the lowest paths, and a lower one may exist. Moves between sites and conformers are taken to be faster than the step. One calculator jumped between all these structures, which is the likely cause of any warning on its trajectory's energy.", "known_errors": ["Against 15 barriers of small molecules on Ru, Rh, Ir and NiAl, derived from measurements (three are those of functionals that match molecular beams, one of them RPBE), the mean absolute error was 0.41 eV (46% of the mean size) in rev-vdW-DF2, 0.50 (55%) in r²SCAN+rVV10, 0.35 (39%) in optB88-vdW and 0.16 (18%) in RPBE. On average rev-vdW-DF2 put the 7 from the gas 0.56 eV (77%) too low, the 5 splittings on the surface 0.29 eV (31%) too low and the 3 recombinations 0.28 eV (22%) too high. In rev-vdW-DF2, 29 differences between them of over 0.2 eV (0.87 on average) were 58% off, and 86% had the right sign. So rev-vdW-DF2 missed our pass mark (0.2 eV and 25%, with differences under 50% off and 85% right in sign). RPBE met it. Trends between faces are barely tested. No measured case had a halogen, a precursor or a large ligand, or was on Mo or a silicide.", "A random 162 steps were searched again on PET-MAD alone, about three times as hard and from another seed. In rev-vdW-DF2 its top was over 0.1 eV lower (about 14% of a typical barrier) in 24, and that much higher in 11. Only 10 of the lower ones were converged saddles that lead to the products, and those were at most 0.5 eV lower.", "As a test of the program alone, VASP made r²SCAN+rVV10 single points on the same structures for 1099 steps of smaller fragments without spin. Its barriers differed from our DFT code's by a mean 0.004 eV (0.6% of their mean size), and by at most 0.03."], "outcome": "The top is a saddle that was converged on DFT's forces, with a negative curvature along its mode. DFT relaxations from its two sides gave the structures before and after it. Those could stop at 0.05 eV/Å, so either may be a shelf and no true minimum. The saddle's mode hardly changes the reacting Si–H distance, so it's mainly another motion, such as a turn, a slide or an approach to the slab.", "top_above_the_reactants_eV": {"rev-vdW-DF2": 0.33, "r²SCAN+rVV10": 0.27, "optB88-vdW": 0.37, "RPBE": 0.25, "range": "0.12 eV, 39% of their mean size (0.10 eV without RPBE)"}, "top_above_the_free_molecule_eV": {"rev-vdW-DF2": -0.2, "r²SCAN+rVV10": -0.27, "optB88-vdW": -0.26, "RPBE": 0.49, "range": "0.76 eV, 249% of their mean size (0.07 eV without RPBE)", "signs": "differ, but only by RPBE's"}, "reaction_energy_eV": {"rev-vdW-DF2": -1.18, "r²SCAN+rVV10": -1.42, "optB88-vdW": -1.0, "RPBE": -0.93, "range": "0.49 eV, 43% of their mean size (0.42 eV without RPBE)", "signs": "agree"}, "rates": {"about": "By transition-state theory, at kT/h over the highest in free energy of the top and the two sides, with no tunnelling, diffusion or count of equivalent paths. Where two fragments meet, a constant is per site, and is to be multiplied by both coverages. The adsorbate's atoms vibrate harmonically on a rigid slab, with imaginary modes and those under 50 cm⁻¹ raised to that, which understates the entropy of what is loosely bound.", "°C": [200, 300, 400], "forward": {"rev-vdW-DF2_zero_point_change_to_the_top_eV": -0.03, "rev-vdW-DF2_prefactor_over_the_top_at_300_°C_per_s": "1.6e+12", "log10_rate_constant_per_s": {"rev-vdW-DF2": [9.1, 9.6, 10.0], "r²SCAN+rVV10": [9.7, 10.2, 10.5], "optB88-vdW": [8.6, 9.3, 9.7], "RPBE": [9.9, 10.3, 10.6], "range": [1.3, 1.0, 0.9], "range_without_RPBE": [1.1, 0.9, 0.8]}}, "backward": {"rev-vdW-DF2_zero_point_change_to_the_top_eV": 0.01, "rev-vdW-DF2_prefactor_over_the_top_at_300_°C_per_s": "6.5e+12", "log10_rate_constant_per_s": {"rev-vdW-DF2": [-3.3, -0.5, 1.5], "r²SCAN+rVV10": [-5.2, -2.1, 0.2], "optB88-vdW": [-1.9, 0.7, 2.5], "RPBE": [0.1, 2.4, 3.9], "range": [5.3, 4.5, 3.7], "range_without_RPBE": [3.3, 2.8, 2.3]}}, "from_the_gas": {"about": "Of an ideal gas that is trapped at every collision, and then either leaves or takes this step, on 15 sites a nm².", "collisions_per_site_and_s_at_10_Pa": [4800.0, 4400.0, 4000.0], "log10_chance_per_collision": {"rev-vdW-DF2": [-2.7, -2.9, -3.1], "r²SCAN+rVV10": [-2.0, -2.4, -2.6], "optB88-vdW": [-2.1, -2.4, -2.6], "RPBE": [-10.0, -9.0, -8.2], "range": [8.0, 6.6, 5.6], "range_without_RPBE": [0.7, 0.5, 0.5]}}}, "in_rev-vdW-DF2": {"apart": {"SiH2I2*": "no bond to the slab", "H*": "H to 1 Co and 1 Si", "SiHI2*": "Si to 1 Co and 2 Si"}, "along_the_path": {"before": {"eV_against_the_top_on_the_structures_mesh": -0.23, "parting_Si2–H4_Å": 1.49, "bonded": "no bond to the slab"}, "top": {"eV_against_the_top_on_the_structures_mesh": 0.0, "parting_Si2–H4_Å": 1.52, "bonded": "no bond to the slab"}, "after": {"eV_against_the_top_on_the_structures_mesh": -0.88, "parting_Si2–H4_Å": 2.15, "bonded": "Si to 1 Co and 2 Si; H to 1 Co and 1 Si"}}, "at_the_top": {"bonds_to_the_slab_Å": "none, and the nearest contact is 2.20 Å", "own_bonds_Å": {"I1–Si2": 2.45, "Si2–H3": 1.49, "Si2–H4": 1.52, "Si2–I5": 2.46}, "bader_charge_e": -0.03, "bader_charges_e": {"I1": -0.49, "Si2": 2.17, "H3": -0.62, "H4": -0.6, "I5": -0.48}, "work_function_eV": {"clean": 5.15, "with_it": 5.04}, "largest_move_of_a_slab_atom_Å": 0.09, "wavenumbers_cm-1": "18i 5i 7 9 22 69 75 297 380 469 634 726 804 1800 2156", "structure_Å": "I1 0.00 0.00 4.15; Si2 -1.68 -1.31 2.95; H3 -1.24 -2.73 2.85; H4 -1.78 -0.70 1.56; I5 -3.95 -1.23 3.88"}}, "notes": ["SiH2I2* is taken as it lands from the gas, with no full bond from its Si to the slab. A form with one may be much lower, and may be the one in which it lands on another face.", "In RPBE the reactant lies above the free molecule at this structure, so that method's rates here mean little."], "run_times": ["a search for a fragment's poses with the learned potential PET-MAD (113 atoms): 597 s on 16 vCPUs (AMD EPYC).", "a search for a step's saddles with the learned potential PET-MAD (113 atoms): 2,567 s on 16 vCPUs (AMD EPYC).", "rev-vdW-DF2 search for a saddle and its ends in our DFT code, with the learned potential PET-MAD choosing the steps, 2 runs (113 atoms): 564 to 1,996 s each on 16 vCPUs (AMD EPYC).", "rev-vdW-DF2 relaxation of a slab in our DFT code (108 atoms): 32 s on 16 vCPUs (AMD EPYC).", "rev-vdW-DF2 single point on a slab in our DFT code, with a search for lower electronic states, 3 runs (108 to 113 atoms): 27 to 658 s each on 16 vCPUs (AMD EPYC).", "r²SCAN+rVV10 single point on a slab in our DFT code, with a search for lower electronic states, 2 runs (108 to 113 atoms): 159 to 217 s each on 16 vCPUs (AMD EPYC).", "optB88-vdW single point on a slab in our DFT code, with a search for lower electronic states, 2 runs (108 to 113 atoms): 43 to 49 s each on 16 vCPUs (AMD EPYC).", "RPBE single point on a slab in our DFT code, with a search for lower electronic states, 2 runs (108 to 113 atoms): 38 to 67 s each on 16 vCPUs (AMD EPYC).", "searches for saddles and their ends with a learned potential, and not DFT (113 atoms): 15 s on one shared H100.", "rev-vdW-DF2 force constants of an adsorbate by finite differences in our DFT code (113 atoms): 536 s on 16 vCPUs (AMD EPYC)."]}